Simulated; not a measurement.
{"formula": "K2LaNpS4", "space_group": "P2/m", "property": "effective masses", "method": {"name": "r²SCAN+rVV10 without spin–orbit coupling or phonons, as the bare bands' conductivity masses, averaged over each edge's carriers at 300 K", "program": "The DFT code and BoltzTraP2 26.3.1"}, "notes": ["A carrier's mass is the harmonic mean over directions.", "The distance to the next band is the least at one k-point, among the states within 0.1 eV of the edge.", "The moments are held in their order, which a real crystal may have lost at 300 K. Another order, even of nearly the same energy, can halve or double a heavy mass.", "Values are capped at 50 mₑ. A heavier mass is only rough, and the interpolation's noise can make it far too light.", "In reality an actinide's 5f bands are much changed by spin–orbit coupling and by correlation, which are left out, so the figures for any edge that is made of them are only a rough guide.", "The remaining notes are on the crystal's structure and ground state.", "A partly filled 5f shell has several states in r²SCAN, and a calculation can end in one that is up to 0.1 eV per atom above the lowest, with another gap and another ranking of the magnetic orders.", "The ground state's moments on neptunium are the spins alone, without the orbital moments that spin–orbit coupling brings. The real moments on neptunium, and their order, may be quite different, or they may vanish.", "r²SCAN puts the filled 5f levels of neptunium too high and the empty ones too low, so the real gap may be much wider than r²SCAN's.", "The ground state's two gaps alone don't show whether spin–orbit coupling has inverted the bands.", "With spin–orbit coupling a gap in r²SCAN+rVV10 is usually too narrow, unless the bands are inverted, so it needn't be nearer the real one than the gap without.", "r²SCAN+rVV10 can choose the wrong magnetic order, or give one to a crystal that really has none."], "caution": "Some of these results are doubtful; see the notes after them.", "structure": {"cell": {"a": 7.294, "b": 4.208, "c": 7.664, "beta": 108.43}, "sites": [["K", "1a", 0, 0, 0], ["K", "1e", 0.5, 0.5, 0], ["La", "1f", 0, 0.5, 0.5], ["Np", "1g", 0.5, 0, 0.5], ["S", "2m", 0.243, 0, 0.7116], ["S", "2n", 0.2688, 0.5, 0.2907]], "relaxed_in": "r²SCAN+rVV10", "starting_structure": "a calculated one from the Alexandria database"}, "values": {"electron_mass_mₑ": 0.77, "electron_masses_by_direction_mₑ": {"along b": 0.71, "at 2° from the normal to the bc plane": 0.75, "at 2° from c": 0.85}, "electron_density_of_states_mass_mₑ": 1.2, "effective_density_of_conduction_states_at_300_K_per_cm3": 3.3e+19, "distance_to_the_next_conduction_band_of_its_spin_eV": 0.03, "hole_mass_mₑ": 6.2, "hole_masses_by_direction_mₑ": {"along b": 2.1, "at 7° from the normal to the ab plane": "over 50", "at 7° from a": "over 50"}, "hole_density_of_states_mass_mₑ": 6.0, "effective_density_of_valence_states_at_300_K_per_cm3": 3.7e+20, "distance_to_the_next_valence_band_of_its_spin_eV": 0.22}, "ground_state": {"method": "r²SCAN+rVV10", "program": "dft", "energy_above_hull_meV_per_atom": 1, "magnetic_order": "antiferromagnetic", "kind_of_order_is_decided_in_this_method": false}, "notes_on_the_results": {"notes": ["Spin–orbit coupling, which is left out, takes much of r²SCAN+rVV10's gap, so the real masses may be far from these, and even several times lighter.", "Holes: 2.14 mₑ along b, 91 at 7° from the normal to the ab plane and 150 at 7° from a, with a harmonic mean of 6.19. Their density-of-states mass, with all bands and valleys, is 6.00 mₑ. At the edge's own wavevector, the next band of its spin lies 0.31 eV lower. Among the states within 0.1 eV of the edge, that vertical distance falls to about 0.22 eV.", "The gap of these bands, 0.98 eV, is well under HSE06's, 1.95, so their edges may be other states than the real ones, or have other shapes.", "The magnetic cell is twice as large as the crystal's primitive cell. That folds the bands, so the next band can be the same one, brought from another wavevector.", "The remaining notes are on the crystal's structure and ground state.", "The magnetic order is undecided, since the lowest states are too close to rank with confidence.", "The gap depends on the order: in r²SCAN+rVV10 and on the same k-points, another state, with a net moment of 4.0 μB per formula unit, has a gap that is 0.16 eV narrower."], "on_the_method": {"known_error": "We have no test on magnets or on bands as narrow as its holes', whose masses depend strongly on the functional, and whose real carriers often hop as small polarons."}}, "run_times": {"this_property": ["r²SCAN+rVV10 single point with band energies, 6 runs (16 atoms, 100 k-points, spin-polarised): from 28 s (bands at 7 k-points) to 3.4 min (bands at 320 k-points) on 16 vCPUs, summing to 14 min.", "BoltzTraP2, band interpolation and Boltzmann transport (16 atoms, 12 bands, 505 irreducible k-points): 23 s on 4 vCPUs (AMD EPYC).", "Together these used 3.6 vCPU-hours."]}}